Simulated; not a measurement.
{"step": "H2* → 2 H*", "covered_by": "I*, 6 in the cell, or 5.9 a nm²", "face": "Ru(0001)", "about": "Part of a network of reactions for the thermal atomic layer deposition of Ru on itself. The slab was cut from the crystal at rev-vdW-DF2's lattice (a = 2.711, c = 4.276 Å), and is 6.4 Å thick, with its lowest 50% of atoms held. In rev-vdW-DF2's tests of this slab with Cl, CO and an adatom, a finer k-mesh than the energies' moved an energy of adsorption by up to 0.01 eV (0.5%), a wider cell (where the site was the same) by 0.01 eV (0.6%), and more held layers by 0.07 eV (3.3%), where the percentages are of those energies' mean size.", "method": "Plane-wave PAW DFT in our DFT code. rev-vdW-DF2 made the structures and vibrations, from starts that learned potentials proposed, and r²SCAN+rVV10, optB88-vdW and RPBE are single points on those structures. optB88-vdW is close kin to rev-vdW-DF2, so their agreement shows little. RPBE has no dispersion, so it binds large fragments too weakly, to the slab and to each other. A star marks what is adsorbed. Energies are electronic, with no zero-point energy unless they say so. PET-MAD ran with D3 dispersion. The slab is Ru64, with its lowest 32 atoms held, in a cell of 1.02 nm² by 22.5 Å, with a dipole correction. Its k-mesh is 2×2 shifted for structures and 3×3 shifted for energies, which are extrapolated from a Gaussian smearing of 0.2 eV. Each energy had a search for lower electronic states. rev-vdW-DF2's also tested for a magnet, and the other methods have spin only where it found one. In a bond or a structure the slab's atoms are marked (s) and the layer's (l), and z is from the slab's highest atom under the layer alone. Atoms count as bonded within 1.22 times the sum of their covalent radii plus 0.1 Å, and hollows of different stacking aren't told apart. Wavenumbers are with the slab held still, so by the reduced mass the stretch of a bond to one of its atoms is too low, by up to about half where that atom is much the lighter. The layer is held still too, so the stretch of a heavy atom's bond to one of its light atoms can be several times too low. The layer's copies are spectators, and whatever the equation names is added to them. Every structure has that same count, which stay whole on the slab but are arranged anew, and its energy is taken against the layer alone, as its own search arranged it, which needn't be the lowest way. What is added can squeeze the spectators into the rest of a small cell, which can cost more than on a wide face at this coverage. Only a metal atom that is added, bare or in a complex, may bond to spectators, and not if one of its ligands is their like. Any other bond to one counts as another species, and so as another step. Whether such a layer would form, or last at a process's temperature, isn't tested here. Each reactant and product is at its lowest found, in a cell of its own with the whole layer. But H2* was sought by landing the free molecule, so a lower form may lie behind a barrier. A path may pass through such a form, and the values still count from the given one.", "the_layer_alone_in_rev-vdW-DF2": {"copies_by_their_bonds": {"I to 3 Ru": 6}}, "search": "The learned potential PET-MAD began 18 scans and 40 guesses with the bonds half made, tried tops in 64 further arrangements of the spectators, and refined the lowest. DFT tried 3 of its lowest paths, and a lower one may exist. Moves between sites, of the spectators too, are taken to be faster than the step.", "known_errors": ["Against 15 barriers of small molecules on Ru, Rh, Ir and NiAl, derived from measurements (three are those of functionals that match molecular beams, one of them RPBE), the mean absolute error was 0.41 eV (46% of the mean size) in rev-vdW-DF2, 0.50 (55%) in r²SCAN+rVV10, 0.35 (39%) in optB88-vdW and 0.16 (18%) in RPBE. On average rev-vdW-DF2 put the 7 from the gas 0.56 eV (77%) too low, the 5 splittings on the surface 0.29 eV (31%) too low and the 3 recombinations 0.28 eV (22%) too high. In rev-vdW-DF2, 29 differences between them of over 0.2 eV (0.87 on average) were 58% off, and 86% had the right sign. So rev-vdW-DF2 missed our pass mark (0.2 eV and 25%, with differences under 50% off and 85% right in sign). RPBE met it. Trends between faces are barely tested. No measured case had a halogen, a precursor or a large ligand, or was on Mo or a silicide.", "That check is of clean faces. Among spectators only two values were checked, water's binding among O on Ru and CO's barrier to burning among O on Rh (with 0.44 of a layer, against the measured 0.5), and the mean absolute error was 0.18 eV (20% of the mean size) in rev-vdW-DF2, 0.33 (37%) in r²SCAN+rVV10, 0.18 (21%) in optB88-vdW and 0.27 (30%) in RPBE. These are too few for a pass.", "A lower arrangement may exist. A fragment that is no step's reactant has seldom had such a start.", "Of 161 random states and tops on covered faces, a search twice as long from another seed found one lower by over 0.1 eV for 29 (18%), by 1.12 eV at most, and only a higher one for 25. It found one for 1 of the 2 that had none.", "In 14 random cases with no spin in the narrower cells, VASP's r²SCAN+rVV10 gave the saddles' heights over their two ends within 0.008 eV of this program's on average (1.0% of their mean size), and 0.04 eV at worst."], "outcome": "The top is a saddle that was converged on DFT's forces, with a negative curvature along its mode. DFT relaxations from its two sides gave the structures before and after it. Those could stop at 0.05 eV/Å, so either may be a shelf and no true minimum.", "top_above_the_reactants_eV": {"covered": {"rev-vdW-DF2": 0.08, "r²SCAN+rVV10": 0.08, "optB88-vdW": 0.11, "RPBE": 0.1, "range": "0.03 eV, of values near zero (0.03 eV without RPBE)"}, "clean": {"rev-vdW-DF2": 0.04, "r²SCAN+rVV10": 0.02, "optB88-vdW": 0.05, "RPBE": 0.04}}, "top_above_the_free_molecule_eV": {"covered": {"rev-vdW-DF2": -0.42, "r²SCAN+rVV10": -0.6, "optB88-vdW": -0.32, "RPBE": -0.09, "range": "0.51 eV, 143% of their mean size (0.28 eV without RPBE)", "signs": "agree"}, "clean": {"rev-vdW-DF2": -0.49, "r²SCAN+rVV10": -0.67, "optB88-vdW": -0.39, "RPBE": -0.25}}, "top_above_the_products_eV": {"covered": {"rev-vdW-DF2": 0.31, "r²SCAN+rVV10": 0.3, "optB88-vdW": 0.29, "RPBE": 0.29, "range": "0.02 eV, 7% of their mean size (0.02 eV without RPBE)"}, "clean": {"rev-vdW-DF2": 0.75, "r²SCAN+rVV10": 0.79, "optB88-vdW": 0.72, "RPBE": 0.7}}, "reaction_energy_eV": {"covered": {"rev-vdW-DF2": -0.23, "r²SCAN+rVV10": -0.23, "optB88-vdW": -0.19, "RPBE": -0.19, "range": "0.04 eV, 19% of their mean size (0.04 eV without RPBE)", "signs": "agree"}, "clean": {"rev-vdW-DF2": -0.71, "r²SCAN+rVV10": -0.77, "optB88-vdW": -0.67, "RPBE": -0.66}}, "rise_of_the_top_from_the_clean_face_eV": {"rev-vdW-DF2": 0.07, "r²SCAN+rVV10": 0.07, "optB88-vdW": 0.07, "RPBE": 0.15, "range": "0.08 eV, of values near zero (0.00 eV without RPBE)", "signs": "agree"}, "entrance": "PET-MAD pressed the molecule through the layer onto the slab and lifted it off in several ways, and DFT relaxed only the highest point of the lowest one or two, with the height of its centre held and springs that keep its bonds from stretching far, which can raise it. A point whose layer then moved by over 0.8 Å is passed over, so the easiest way in may be lower. It lay 4.2 Å from the slab, and at -0.07 eV against the free molecule in rev-vdW-DF2. So no clear barrier over the gas was seen, but the potential may hide one further in.", "rates": {"about": "By transition-state theory, at kT/h over the highest in free energy of the top and the two sides, with no tunnelling, diffusion or count of equivalent paths. Where two fragments meet, a constant is per site, and is to be multiplied by both coverages. The adsorbate's atoms vibrate harmonically on a rigid slab, with imaginary modes and those under 50 cm⁻¹ raised to that, which understates the entropy of what is loosely bound. They leave out the layer's own vibrations and the entropy of its arrangements.", "°C": [200, 300, 400], "forward": {"rev-vdW-DF2_zero_point_change_to_the_top_eV": -0.08, "rev-vdW-DF2_prefactor_over_the_top_at_300_°C_per_s": "9.6e+12", "log10_rate_constant_per_s": {"rev-vdW-DF2": [13.0, 13.0, 13.1], "r²SCAN+rVV10": [13.0, 13.1, 13.1], "optB88-vdW": [12.7, 12.8, 12.9], "RPBE": [12.8, 12.9, 12.9], "range": [0.3, 0.3, 0.2], "range_without_RPBE": [0.3, 0.3, 0.2]}}, "backward": {"rev-vdW-DF2_zero_point_change_to_the_top_eV": -0.06, "rev-vdW-DF2_prefactor_over_the_top_at_300_°C_per_s": "6.1e+13", "log10_rate_constant_per_s": {"rev-vdW-DF2": [11.0, 11.6, 12.0], "r²SCAN+rVV10": [11.0, 11.6, 12.1], "optB88-vdW": [11.1, 11.7, 12.1], "RPBE": [11.2, 11.8, 12.2], "range": [0.2, 0.2, 0.2], "range_without_RPBE": [0.1, 0.1, 0.1]}}, "from_the_gas": {"about": "Of an ideal gas that is trapped at every collision, and then either leaves or takes this step, on 15 sites a nm². It assumes a free way to where the path begins, which may be a ready hole in the layer, so the real chance may be orders of magnitude lower.", "collisions_per_site_and_s_at_10_Pa": [57000.0, 52000.0, 48000.0], "log10_chance_per_collision_if_the_way_in_is_free": {"rev-vdW-DF2": [0.0, 0.0, 0.0], "r²SCAN+rVV10": [0.0, 0.0, 0.0], "optB88-vdW": [0.0, 0.0, 0.0], "RPBE": [-0.3, -0.4, -0.5], "range": [0.3, 0.4, 0.5], "range_without_RPBE": [0.0, 0.0, 0.0]}}}, "in_rev-vdW-DF2": {"apart": {"H2*": "H to 1 Ru (×2)", "H*": "H to 3 Ru"}, "along_the_path": {"before": {"eV_against_the_top_on_the_structures_mesh": -0.09, "parting_H1–H2_Å": 0.88, "bonded": "H to 1 Ru (×2)"}, "top": {"eV_against_the_top_on_the_structures_mesh": 0.0, "parting_H1–H2_Å": 1.22, "bonded": "H to 1 Ru (×2)"}, "after": {"eV_against_the_top_on_the_structures_mesh": -0.21, "parting_H1–H2_Å": 2.15, "bonded": "H to 1 Ru; H to 3 Ru"}}, "at_the_top": {"bonds_to_the_slab_Å": {"H1–Ru(s)": [1.65], "H2–Ru(s)": [1.65]}, "bader_charge_e": -0.13, "bader_charges_e": {"H1": -0.08, "H2": -0.06}, "work_function_eV": {"the_layer_alone": 4.43, "with_it": 4.43}, "wavenumbers_cm-1": "769i 167 246 346 1837 1918", "to_the_nearest_spectators_Å": ["H2–I(l) 3.29", "H2–I(l) 3.48", "H1–I(l) 3.66"], "structure_Å": "H1 0.00 0.00 1.64; H2 0.06 -1.20 1.41; Ru(s) 0.04 -0.30 0.02; I(l) -0.95 -4.20 2.29; I(l) 2.85 -3.10 2.27; I(l) 0.98 3.47 2.28"}}, "doubts": ["Some of these results are doubtful; see the notes after them."], "notes_on_the_results": {"doubts": ["On PET-MAD 9 of 40 starts of H2* on the clean face broke up, so it may split as it lands. Its state is only the lowest that stayed whole."]}, "run_times": ["a search for a fragment's layers with the learned potential PET-MAD (74 atoms): 681 s on 16 vCPUs (AMD EPYC).", "anneals by molecular dynamics, and relaxations with a learned potential, and not DFT (70 atoms): 118 s on one shared H100.", "relaxations with a learned potential, and not DFT (70 atoms): 1 s on one shared H100.", "rev-vdW-DF2 relaxation of a slab in our DFT code, 4 runs (70 atoms): 32 to 42 s each on 16 vCPUs (AMD EPYC).", "rev-vdW-DF2 single point on a slab in our DFT code, with a search for lower electronic states, 3 runs (70 to 72 atoms): 19 to 335 s each on 16 vCPUs (AMD EPYC).", "a search for a fragment's poses with the learned potential PET-MAD (66 atoms): 158 s on 16 vCPUs (AMD EPYC).", "a search for a step's saddles with the learned potential PET-MAD, 2 runs (66 to 72 atoms): 365 to 761 s each on 16 vCPUs (AMD EPYC).", "a search for a fragment's poses among spectators with the learned potential PET-MAD (72 atoms): 516 s on 16 vCPUs (Intel Xeon).", "rev-vdW-DF2 search for a saddle and its ends in our DFT code, with the learned potential PET-MAD choosing the steps (72 atoms): 1,304 s on 16 vCPUs (AMD EPYC).", "r²SCAN+rVV10 single point on a slab in our DFT code, with a search for lower electronic states, 2 runs (70 to 72 atoms): 115 to 191 s each on 16 vCPUs (AMD EPYC, Intel Xeon).", "optB88-vdW single point on a slab in our DFT code, with a search for lower electronic states, 2 runs (70 to 72 atoms): 55 to 262 s each on 16 vCPUs (AMD EPYC, Intel Xeon).", "RPBE single point on a slab in our DFT code, with a search for lower electronic states, 2 runs (70 to 72 atoms): 39 to 43 s each on 16 vCPUs (AMD EPYC).", "rev-vdW-DF2 force constants of an adsorbate by finite differences in our DFT code (72 atoms): 285 s on 16 vCPUs (Intel Xeon)."]}